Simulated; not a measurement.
{"material": "amorphous Sc₂O₃ on InP", "family": "amorphous insulators on silicon, germanium and other cubic channels", "design": {"channel": "InP", "host": "Sc", "guest": "Sc", "share": 0.4, "nitrogen": 0}, "what": "one periodic stack of amorphous Sc₂O₃ and InP(001), with two interfaces", "formula": "In48Sc58O99P40", "method": "A stack is periodic, with two abrupt interfaces on InP(001), and has no native oxide, interlayer, hydrogen or fixed charge. Both of the channel's faces end in In. The insulator has just enough extra anions to take the electrons of the faces' cut bonds. The insulator was melted and quenched between the faces by the learned potential PET-MAD, with every mass set to 25 u, under restraints that keep the channel whole, its back bonds free of anions, the anions apart and the film unpolarised. Then r²SCAN relaxed it for up to about eight steps at one k-point, with the channel's inner planes held, and lined up the two sides by the potentials at their atoms. The insulator's edges are medians over 6 cells of the glass alone, which PET-MAD quenched and r²SCAN relaxed. They are from PBE0 with 1/ε∞ of exact exchange, in one snapshot of PET-MAD's zero-point and 300 K vibrations. The channel's edges are HSE06's at r²SCAN's lattice, with the valence edge raised as spin–orbit coupling raises r²SCAN's. The code is our DFT code, but for the channel's lattice and spin–orbit shift and the glass's ε∞, which are VASP's.", "check_against_measurements": {"summary": "This method failed its check, against internal photoemission from one group on 12 channels and photoemission from seven groups on silicon. Between channels, a change in the insulator's conduction edge over the channel's valence edge was 0.68 eV off (root mean square), where 0.5 was allowed and predicting no change gives 0.70. A change of insulator was 0.69 eV off for electrons, against 0.64, and 0.87 for holes, against 0.92. Without silica, both were about twice as far off as predicting no change. Against internal photoemission, the conduction edges of insulators other than silica lay 0.5 eV too low on silicon, on average, and 0.5 eV too high on germanium. Barriers for holes were 0.7 eV too high on average, and Al₂O₃'s and HfO₂'s on silicon 0.9 to 2.3 eV too high. Nine of the alloy channels weren't compared, SiGe among them. The channel's gap, which the barrier for electrons subtracts, is unchecked, as are the density, the permittivity and the bonds.", "properties": {}}, "caveats": ["The potential feels no long-range field, and it sets where the ions near the interface end up, and so the interface's dipole. Melting eight pairs again in r²SCAN moved their mean barriers by up to 0.7 eV, and the standard errors leave that out.", "A stack has a gap if r²SCAN gives it over 0.3 eV at its one k-point. The others are averaged in, and the mean is unsound if they are the majority.", "By our own rule, a cell is partly crystallised if its cations' strongest Bragg peak is over half a perfect crystal's. Glassy ones have 0.15 to 0.4 of it, and some lie between.", "The hybrid's gaps of these glasses can miss those of real films by about 2 eV either way. Silica's is 9.9 eV against a measured 8.9 (Afanas'ev and Stesmans, 2000)."], "this_stack": {"electron_barrier_ev": 2.845, "hole_barrier_ev": 1.603, "r2scan_gap_at_one_k_point_ev": 1.733}, "mean_of_all_stacks": {"electron_barrier_ev": 2.495, "hole_barrier_ev": 1.953, "percent_with_a_gap": 100.0}, "partly_crystallised": false, "strongest_bragg_peak_of_the_cations": 0.233, "mean_atom_of_the_channel_faces": {"bonds_to_insulator_anions": 2.125, "bonds_to_insulator_cations": 0.25, "bonds_along_the_face": 0.0, "share_with_under_four_bonds": 0.125}, "largest_force_left_ev_angstrom": 0.091, "quench_ps": 13.8, "structure_from_learned_potential": {"lattice_angstrom": [[11.81, 0.0, 0.0], [0.0, 11.81, 0.0], [0.0, 0.0, 33.069]], "sites_fractional": [["In", 0.9889, 0.0045, 0.461], ["In", 0.265, 0.2763, 0.4542], ["In", 0.9952, 0.4866, 0.4426], ["In", 0.2678, 0.7953, 0.4507], ["In", 0.5033, 0.0264, 0.4459], ["In", 0.7397, 0.2512, 0.4589], ["In", 0.4783, 0.4799, 0.435], ["In", 0.7705, 0.7914, 0.4354], ["P", 0.1321, 0.3732, 0.4016], ["P", 0.3697, 0.1405, 0.4024], ["P", 0.122, 0.8942, 0.4058], ["P", 0.3715, 0.6405, 0.4045], ["P", 0.6352, 0.3729, 0.4032], ["P", 0.8706, 0.1261, 0.4096], ["P", 0.6136, 0.8869, 0.4006], ["P", 0.8799, 0.634, 0.4024], ["In", 0.9966, 0.2445, 0.3601], ["In", 0.2514, 0.0061, 0.3582], ["In", 0.0112, 0.7608, 0.3579], ["In", 0.2512, 0.5042, 0.3572], ["In", 0.5028, 0.2526, 0.3572], ["In", 0.7564, 0.0086, 0.3582], ["In", 0.4996, 0.7498, 0.3562], ["In", 0.7525, 0.5029, 0.3575], ["P", 0.125, 0.125, 0.3125], ["P", 0.375, 0.375, 0.3125], ["P", 0.125, 0.625, 0.3125], ["P", 0.375, 0.875, 0.3125], ["P", 0.625, 0.125, 0.3125], ["P", 0.875, 0.375, 0.3125], ["P", 0.625, 0.625, 0.3125], ["P", 0.875, 0.875, 0.3125], ["In", 0.0, 0.0, 0.2678], ["In", 0.25, 0.25, 0.2678], ["In", 0.0, 0.5, 0.2678], ["In", 0.25, 0.75, 0.2678], ["In", 0.5, 0.0, 0.2678], ["In", 0.75, 0.25, 0.2678], ["In", 0.5, 0.5, 0.2678], ["In", 0.75, 0.75, 0.2678], ["P", 0.125, 0.375, 0.2232], ["P", 0.375, 0.125, 0.2232], ["P", 0.125, 0.875, 0.2232], ["P", 0.375, 0.625, 0.2232], ["P", 0.625, 0.375, 0.2232], ["P", 0.875, 0.125, 0.2232], ["P", 0.625, 0.875, 0.2232], ["P", 0.875, 0.625, 0.2232], ["In", 0.0, 0.25, 0.1786], ["In", 0.25, 0.0, 0.1786], ["In", 0.0, 0.75, 0.1786], ["In", 0.25, 0.5, 0.1786], ["In", 0.5, 0.25, 0.1786], ["In", 0.75, 0.0, 0.1786], ["In", 0.5, 0.75, 0.1786], ["In", 0.75, 0.5, 0.1786], ["P", 0.125, 0.125, 0.1339], ["P", 0.375, 0.375, 0.1339], ["P", 0.125, 0.625, 0.1339], ["P", 0.375, 0.875, 0.1339], ["P", 0.625, 0.125, 0.1339], ["P", 0.875, 0.375, 0.1339], ["P", 0.625, 0.625, 0.1339], ["P", 0.875, 0.875, 0.1339], ["In", 0.0065, 0.9937, 0.0872], ["In", 0.2554, 0.2444, 0.0905], ["In", 0.001, 0.4991, 0.089], ["In", 0.2446, 0.7546, 0.088], ["In", 0.5026, 0.9978, 0.0881], ["In", 0.7539, 0.2473, 0.0863], ["In", 0.5096, 0.493, 0.0892], ["In", 0.7518, 0.7484, 0.0901], ["P", 0.1257, 0.3636, 0.0465], ["P", 0.3851, 0.1315, 0.0426], ["P", 0.1222, 0.8695, 0.0389], ["P", 0.3702, 0.6133, 0.0487], ["P", 0.6468, 0.3863, 0.0399], ["P", 0.8797, 0.1164, 0.0382], ["P", 0.6211, 0.8624, 0.0426], ["P", 0.8916, 0.6407, 0.0461], ["In", 0.0288, 0.2296, 0.997], ["In", 0.2502, 0.009, 0.0012], ["In", 0.9966, 0.7279, 0.9812], ["In", 0.2628, 0.4751, 0.0035], ["In", 0.4971, 0.2788, 0.0008], ["In", 0.7785, 0.954, 0.0006], ["In", 0.5045, 0.7129, 0.0027], ["In", 0.7688, 0.5432, 0.9946], ["Sc", 0.7137, 0.2939, 0.662], ["O", 0.7312, 0.2926, 0.5242], ["O", 0.5538, 0.3884, 0.6527], ["Sc", 0.4992, 0.2469, 0.6257], ["O", 0.0457, 0.1177, 0.5072], ["O", 0.1108, 0.4167, 0.8246], ["O", 0.1839, 0.3833, 0.5028], ["Sc", 0.1838, 0.5457, 0.5227], ["Sc", 0.1723, 0.3341, 0.7767], ["O", 0.0431, 0.3225, 0.9428], ["O", 0.9749, 0.551, 0.6235], ["Sc", 0.3282, 0.0232, 0.5245], ["O", 0.7135, 0.8058, 0.7113], ["Sc", 0.5431, 0.5197, 0.6921], ["O", 0.666, 0.2183, 0.6035], ["Sc", 0.9365, 0.3639, 0.8189], ["O", 0.6922, 0.9807, 0.9465], ["Sc", 0.1876, 0.9082, 0.9118], ["Sc", 0.9939, 0.4863, 0.7356], ["O", 0.8799, 0.3664, 0.4631], ["Sc", 0.4412, 0.8685, 0.9132], ["Sc", 0.0271, 0.4836, 0.9237], ["O", 0.1935, 0.0303, 0.7078], ["Sc", 0.7954, 0.0746, 0.6131], ["Sc", 0.673, 0.8081, 0.6546], ["Sc", 0.3911, 0.7179, 0.6676], ["O", 0.9228, 0.5229, 0.79], ["Sc", 0.6757, 0.2636, 0.8401], ["O", 0.5368, 0.2398, 0.9414], ["O", 0.5506, 0.6781, 0.6595], ["O", 0.7946, 0.6998, 0.6287], ["O", 0.3033, 0.8068, 0.8818], ["O", 0.9238, 0.6415, 0.7152], ["Sc", 0.2675, 0.6061, 0.7467], ["O", 0.6965, 0.6018, 0.7909], ["O", 0.4145, 0.7925, 0.5643], ["Sc", 0.822, 0.9424, 0.7145], ["O", 0.3938, 0.5939, 0.7091], ["Sc", 0.9891, 0.7071, 0.6048], ["O", 0.7063, 0.0387, 0.7424], ["O", 0.9277, 0.4682, 0.8709], ["Sc", 0.7658, 0.5586, 0.8455], ["Sc", 0.2463, 0.7985, 0.5932], ["O", 0.1209, 0.6833, 0.5622], ["O", 0.8935, 0.7418, 0.5534], ["O", 0.049, 0.8892, 0.5056], ["O", 0.5463, 0.9135, 0.6314], ["Sc", 0.5445, 0.9054, 0.5711], ["Sc", 0.6982, 0.4433, 0.7611], ["O", 0.6126, 0.1294, 0.4792], ["Sc", 0.9605, 0.3777, 0.6219], ["O", 0.2951, 0.2828, 0.8953], ["Sc", 0.1507, 0.055, 0.8314], ["O", 0.1805, 0.674, 0.4831], ["Sc", 0.7728, 0.6892, 0.7484], ["O", 0.9884, 0.3415, 0.563], ["O", 0.2316, 0.0656, 0.888], ["O", 0.1163, 0.1359, 0.586], ["Sc", 0.06, 0.0326, 0.7499], ["O", 0.3904, 0.3947, 0.9715], ["O", 0.4062, 0.2055, 0.7466], ["Sc", 0.3603, 0.3526, 0.5356], ["Sc", 0.3838, 0.1394, 0.8679], ["O", 0.1442, 0.5843, 0.8798], ["Sc", 0.4321, 0.3655, 0.9099], ["O", 0.0825, 0.2872, 0.6571], ["Sc", 0.5475, 0.6233, 0.9137], ["O", 0.7765, 0.425, 0.6254], ["Sc", 0.8062, 0.8961, 0.5401], ["Sc", 0.2529, 0.6553, 0.9226], ["Sc", 0.0275, 0.7262, 0.5128], ["O", 0.9159, 0.5698, 0.957], ["O", 0.0662, 0.7294, 0.8031], ["O", 0.2484, 0.3191, 0.5807], ["O", 0.4933, 0.0232, 0.8912], ["O", 0.5042, 0.2779, 0.8556], ["O", 0.4747, 0.0509, 0.55], ["O", 0.3229, 0.395, 0.7998], ["O", 0.4086, 0.3695, 0.4737], ["O", 0.9959, 0.3234, 0.7579], ["O", 0.9809, 0.0129, 0.8075], ["Sc", 0.4646, 0.3135, 0.7853], ["O", 0.881, 0.6954, 0.8554], ["Sc", 0.8355, 0.5578, 0.6636], ["O", 0.0978, 0.8205, 0.628], ["O", 0.7395, 0.1608, 0.8826], ["O", 0.8352, 0.8936, 0.4788], ["O", 0.2008, 0.9321, 0.7859], ["O", 0.5393, 0.4292, 0.7483], ["O", 0.9254, 0.4215, 0.6858], ["Sc", 0.5559, 0.1201, 0.7305], ["O", 0.3271, 0.9358, 0.9517], ["O", 0.8405, 0.9325, 0.8703], ["O", 0.4417, 0.9963, 0.7205], ["Sc", 0.618, 0.1075, 0.9177], ["O", 0.2859, 0.1849, 0.5098], ["O", 0.1373, 0.1136, 0.9669], ["O", 0.3236, 0.6538, 0.6197], ["O", 0.384, 0.5285, 0.8919], ["O", 0.2825, 0.6411, 0.8068], ["O", 0.0399, 0.1664, 0.868], ["O", 0.1692, 0.5461, 0.9582], ["O", 0.5062, 0.3075, 0.5635], ["Sc", 0.9395, 0.8458, 0.829], ["O", 0.7796, 0.9567, 0.6556], ["Sc", 0.0627, 0.0029, 0.5546], ["O", 0.7784, 0.509, 0.5463], ["O", 0.2247, 0.9399, 0.5602], ["Sc", 0.1606, 0.8797, 0.6811], ["Sc", 0.3079, 0.0648, 0.7555], ["Sc", 0.0218, 0.7552, 0.7438], ["Sc", 0.614, 0.1624, 0.5417], ["Sc", 0.8917, 0.094, 0.8557], ["O", 0.5898, 0.559, 0.5798], ["O", 0.8448, 0.2105, 0.816], ["Sc", 0.2131, 0.7991, 0.8236], ["O", 0.5986, 0.784, 0.9024], ["O", 0.5763, 0.1626, 0.6737], ["O", 0.6222, 0.6117, 0.9706], ["O", 0.6684, 0.7971, 0.5528], ["O", 0.711, 0.5462, 0.7096], ["Sc", 0.1485, 0.2052, 0.9123], ["O", 0.8626, 0.2135, 0.6465], ["Sc", 0.437, 0.6272, 0.5758], ["O", 0.3152, 0.8717, 0.6511], ["O", 0.6224, 0.2219, 0.7839], ["O", 0.9209, 0.1046, 0.7262], ["O", 0.3348, 0.0911, 0.8167], ["Sc", 0.7361, 0.6524, 0.5723], ["O", 0.1288, 0.7723, 0.9424], ["O", 0.3717, 0.9268, 0.4753], ["O", 0.1877, 0.7388, 0.7183], ["O", 0.1004, 0.8916, 0.8595], ["O", 0.3459, 0.5264, 0.5401], ["Sc", 0.7903, 0.1726, 0.7607], ["O", 0.1606, 0.4803, 0.7407], ["O", 0.414, 0.7122, 0.9471], ["Sc", 0.2071, 0.2164, 0.6252], ["O", 0.0002, 0.5465, 0.5023], ["Sc", 0.0141, 0.5924, 0.8378], ["O", 0.8732, 0.8151, 0.7711], ["Sc", 0.2687, 0.5021, 0.8427], ["Sc", 0.6648, 0.4027, 0.5753], ["Sc", 0.9583, 0.2543, 0.6975], ["O", 0.3621, 0.1479, 0.6372], ["Sc", 0.8848, 0.4076, 0.5217], ["O", 0.9076, 0.9855, 0.5779], ["Sc", 0.1226, 0.2495, 0.5392], ["O", 0.1567, 0.1595, 0.7766], ["Sc", 0.7582, 0.8491, 0.9122], ["O", 0.8576, 0.8298, 0.9636], ["O", 0.7636, 0.2992, 0.7222], ["Sc", 0.425, 0.004, 0.6609], ["O", 0.7527, 0.4009, 0.8192], ["O", 0.6491, 0.5258, 0.8855], ["O", 0.6952, 0.0195, 0.5623], ["O", 0.0065, 0.8966, 0.7124]]}, "structure_after_r2scan": {"lattice_angstrom": [[11.81, 0.0, 0.0], [0.0, 11.81, 0.0], [0.0, 0.0, 33.069]], "sites_fractional": [["In", 0.9778, 0.9957, 0.4614], ["In", 0.2607, 0.272, 0.4548], ["In", 0.9895, 0.4797, 0.4427], ["In", 0.2644, 0.7849, 0.451], ["In", 0.4976, 0.0194, 0.4457], ["In", 0.7341, 0.2429, 0.4593], ["In", 0.4759, 0.476, 0.4364], ["In", 0.7629, 0.7869, 0.4357], ["P", 0.1296, 0.3701, 0.4017], ["P", 0.3669, 0.138, 0.4025], ["P", 0.1191, 0.89, 0.4071], ["P", 0.37, 0.6359, 0.4045], ["P", 0.633, 0.3709, 0.4037], ["P", 0.8668, 0.1221, 0.4092], ["P", 0.609, 0.8832, 0.3994], ["P", 0.877, 0.6319, 0.403], ["In", 0.9938, 0.2417, 0.3605], ["In", 0.2486, 0.0028, 0.3591], ["In", 0.0093, 0.7589, 0.3587], ["In", 0.2489, 0.5014, 0.3577], ["In", 0.5007, 0.2506, 0.3578], ["In", 0.7536, 0.0052, 0.3584], ["In", 0.4966, 0.7463, 0.3559], ["In", 0.7504, 0.5013, 0.358], ["P", 0.125, 0.125, 0.3125], ["P", 0.375, 0.375, 0.3125], ["P", 0.125, 0.625, 0.3125], ["P", 0.375, 0.875, 0.3125], ["P", 0.625, 0.125, 0.3125], ["P", 0.875, 0.375, 0.3125], ["P", 0.625, 0.625, 0.3125], ["P", 0.875, 0.875, 0.3125], ["In", 0.0, 0.0, 0.2678], ["In", 0.25, 0.25, 0.2678], ["In", 0.0, 0.5, 0.2678], ["In", 0.25, 0.75, 0.2678], ["In", 0.5, 0.0, 0.2678], ["In", 0.75, 0.25, 0.2678], ["In", 0.5, 0.5, 0.2678], ["In", 0.75, 0.75, 0.2678], ["P", 0.125, 0.375, 0.2232], ["P", 0.375, 0.125, 0.2232], ["P", 0.125, 0.875, 0.2232], ["P", 0.375, 0.625, 0.2232], ["P", 0.625, 0.375, 0.2232], ["P", 0.875, 0.125, 0.2232], ["P", 0.625, 0.875, 0.2232], ["P", 0.875, 0.625, 0.2232], ["In", 0.0, 0.25, 0.1786], ["In", 0.25, 0.0, 0.1786], ["In", 0.0, 0.75, 0.1786], ["In", 0.25, 0.5, 0.1786], ["In", 0.5, 0.25, 0.1786], ["In", 0.75, 0.0, 0.1786], ["In", 0.5, 0.75, 0.1786], ["In", 0.75, 0.5, 0.1786], ["P", 0.125, 0.125, 0.1339], ["P", 0.375, 0.375, 0.1339], ["P", 0.125, 0.625, 0.1339], ["P", 0.375, 0.875, 0.1339], ["P", 0.625, 0.125, 0.1339], ["P", 0.875, 0.375, 0.1339], ["P", 0.625, 0.625, 0.1339], ["P", 0.875, 0.875, 0.1339], ["In", 0.0062, 0.9927, 0.0864], ["In", 0.2552, 0.2436, 0.09], ["In", 0.0007, 0.4988, 0.0889], ["In", 0.2437, 0.7549, 0.0877], ["In", 0.5017, 0.9979, 0.0878], ["In", 0.7537, 0.2459, 0.086], ["In", 0.5087, 0.4931, 0.0888], ["In", 0.7503, 0.7492, 0.0898], ["P", 0.1217, 0.36, 0.0462], ["P", 0.3823, 0.1285, 0.0415], ["P", 0.1182, 0.8647, 0.0383], ["P", 0.3649, 0.6091, 0.0485], ["P", 0.6446, 0.384, 0.0391], ["P", 0.8742, 0.111, 0.0373], ["P", 0.6149, 0.8577, 0.0422], ["P", 0.888, 0.6378, 0.0458], ["In", 0.0243, 0.2249, 0.997], ["In", 0.2462, 0.0039, 0.0003], ["In", 0.9881, 0.7173, 0.9802], ["In", 0.2582, 0.4701, 0.0026], ["In", 0.493, 0.2773, 0.9998], ["In", 0.7721, 0.9459, 0.9995], ["In", 0.4974, 0.7071, 0.0015], ["In", 0.7622, 0.5395, 0.9947], ["Sc", 0.7018, 0.2745, 0.6617], ["O", 0.7289, 0.2762, 0.5242], ["O", 0.5421, 0.3714, 0.6514], ["Sc", 0.4893, 0.2292, 0.6244], ["O", 0.0447, 0.1028, 0.507], ["O", 0.0973, 0.3986, 0.825], ["O", 0.1814, 0.3735, 0.5045], ["Sc", 0.1834, 0.5364, 0.5244], ["Sc", 0.1588, 0.318, 0.7765], ["O", 0.0332, 0.3129, 0.9419], ["O", 0.9644, 0.5345, 0.6235], ["Sc", 0.3192, 0.0131, 0.5237], ["O", 0.6958, 0.7865, 0.7101], ["Sc", 0.5294, 0.5022, 0.6909], ["O", 0.6566, 0.1988, 0.6032], ["Sc", 0.9235, 0.3487, 0.8188], ["O", 0.681, 0.9679, 0.946], ["Sc", 0.1772, 0.896, 0.9113], ["Sc", 0.9808, 0.4681, 0.7351], ["O", 0.877, 0.3559, 0.4623], ["Sc", 0.4302, 0.8565, 0.9121], ["Sc", 0.0161, 0.4736, 0.9227], ["O", 0.1798, 0.0145, 0.708], ["Sc", 0.7839, 0.0554, 0.6135], ["Sc", 0.6607, 0.7901, 0.6531], ["Sc", 0.374, 0.7027, 0.6689], ["O", 0.912, 0.5076, 0.7897], ["Sc", 0.6629, 0.2483, 0.8394], ["O", 0.528, 0.2312, 0.9407], ["O", 0.5287, 0.6564, 0.6527], ["O", 0.7819, 0.6808, 0.6279], ["O", 0.2917, 0.7946, 0.8811], ["O", 0.9092, 0.6231, 0.7145], ["Sc", 0.255, 0.5884, 0.7472], ["O", 0.6829, 0.5827, 0.7899], ["O", 0.4088, 0.7718, 0.567], ["Sc", 0.8083, 0.9228, 0.7147], ["O", 0.3857, 0.5817, 0.7109], ["Sc", 0.98, 0.6907, 0.605], ["O", 0.693, 0.0212, 0.7422], ["O", 0.9128, 0.4557, 0.8706], ["Sc", 0.7497, 0.5425, 0.845], ["Sc", 0.2379, 0.7825, 0.5932], ["O", 0.1134, 0.6679, 0.5629], ["O", 0.8855, 0.7235, 0.5532], ["O", 0.014, 0.8743, 0.5069], ["O", 0.5377, 0.8979, 0.6302], ["Sc", 0.5376, 0.8877, 0.5698], ["Sc", 0.6847, 0.4239, 0.7596], ["O", 0.6055, 0.1228, 0.4784], ["Sc", 0.951, 0.3608, 0.622], ["O", 0.2842, 0.2727, 0.8946], ["Sc", 0.1375, 0.0413, 0.8314], ["O", 0.1775, 0.6663, 0.4842], ["Sc", 0.7572, 0.6711, 0.7474], ["O", 0.9853, 0.3258, 0.5631], ["O", 0.2187, 0.0543, 0.888], ["O", 0.1181, 0.1174, 0.5849], ["Sc", 0.047, 0.0151, 0.75], ["O", 0.3873, 0.3925, 0.9702], ["O", 0.3932, 0.1893, 0.7464], ["Sc", 0.3558, 0.3425, 0.5367], ["Sc", 0.3706, 0.1277, 0.8677], ["O", 0.1287, 0.5703, 0.8796], ["Sc", 0.4235, 0.3552, 0.9082], ["O", 0.0703, 0.2672, 0.6564], ["Sc", 0.5354, 0.6118, 0.9136], ["O", 0.7672, 0.4056, 0.6246], ["Sc", 0.8039, 0.8826, 0.5392], ["Sc", 0.2426, 0.6416, 0.9212], ["Sc", 0.0211, 0.7091, 0.5137], ["O", 0.906, 0.5609, 0.9562], ["O", 0.0497, 0.7177, 0.8031], ["O", 0.2468, 0.3015, 0.5818], ["O", 0.4804, 0.0123, 0.8912], ["O", 0.4909, 0.2648, 0.8546], ["O", 0.4683, 0.033, 0.5482], ["O", 0.3087, 0.3813, 0.7989], ["O", 0.4033, 0.3654, 0.4741], ["O", 0.9818, 0.3071, 0.7576], ["O", 0.9663, 0.9971, 0.8072], ["Sc", 0.4506, 0.2979, 0.7848], ["O", 0.8637, 0.6806, 0.8542], ["Sc", 0.8233, 0.5399, 0.6628], ["O", 0.0874, 0.8083, 0.6269], ["O", 0.7254, 0.1447, 0.8819], ["O", 0.8116, 0.9019, 0.4771], ["O", 0.1879, 0.9175, 0.7858], ["O", 0.5262, 0.4098, 0.7465], ["O", 0.9126, 0.4023, 0.6851], ["Sc", 0.5435, 0.104, 0.7305], ["O", 0.3174, 0.9249, 0.9509], ["O", 0.8278, 0.9178, 0.8701], ["O", 0.4296, 0.9802, 0.7203], ["Sc", 0.6055, 0.095, 0.918], ["O", 0.2827, 0.176, 0.5089], ["O", 0.1322, 0.1092, 0.9674], ["O", 0.3034, 0.6378, 0.6219], ["O", 0.3687, 0.5173, 0.8914], ["O", 0.2631, 0.625, 0.807], ["O", 0.0264, 0.1516, 0.868], ["O", 0.1588, 0.5363, 0.958], ["O", 0.502, 0.2893, 0.5624], ["Sc", 0.9237, 0.831, 0.828], ["O", 0.7682, 0.935, 0.6552], ["Sc", 0.0548, 0.9867, 0.5548], ["O", 0.7742, 0.4927, 0.5448], ["O", 0.2148, 0.9165, 0.5553], ["Sc", 0.1478, 0.8641, 0.6811], ["Sc", 0.2946, 0.0487, 0.7552], ["Sc", 0.0076, 0.737, 0.7432], ["Sc", 0.6079, 0.1457, 0.5417], ["Sc", 0.8784, 0.079, 0.8555], ["O", 0.5853, 0.5398, 0.5772], ["O", 0.8315, 0.1956, 0.8159], ["Sc", 0.1985, 0.785, 0.8234], ["O", 0.5871, 0.7713, 0.9012], ["O", 0.5658, 0.1455, 0.6732], ["O", 0.6168, 0.6083, 0.9699], ["O", 0.6633, 0.7819, 0.5508], ["O", 0.696, 0.5289, 0.7081], ["Sc", 0.1375, 0.1945, 0.9116], ["O", 0.8506, 0.1942, 0.6466], ["Sc", 0.4336, 0.6109, 0.5833], ["O", 0.3038, 0.8571, 0.6512], ["O", 0.6091, 0.2062, 0.7834], ["O", 0.9071, 0.0859, 0.7259], ["O", 0.3192, 0.0795, 0.8166], ["Sc", 0.7292, 0.6365, 0.5706], ["O", 0.1191, 0.7607, 0.9418], ["O", 0.3656, 0.9198, 0.4742], ["O", 0.1754, 0.7214, 0.7185], ["O", 0.0884, 0.8789, 0.8593], ["O", 0.3414, 0.5143, 0.5444], ["Sc", 0.7784, 0.1545, 0.7604], ["O", 0.1472, 0.4634, 0.74], ["O", 0.4038, 0.701, 0.9467], ["Sc", 0.2003, 0.1998, 0.6259], ["O", 0.9967, 0.534, 0.5024], ["Sc", 0.998, 0.5792, 0.8372], ["O", 0.8574, 0.7988, 0.7696], ["Sc", 0.2524, 0.4854, 0.8427], ["Sc", 0.6602, 0.3858, 0.5741], ["Sc", 0.9462, 0.2349, 0.6969], ["O", 0.3541, 0.1285, 0.636], ["Sc", 0.8836, 0.3936, 0.5215], ["O", 0.9002, 0.9721, 0.5787], ["Sc", 0.1202, 0.2355, 0.5398], ["O", 0.1424, 0.1438, 0.7761], ["Sc", 0.7462, 0.8356, 0.9121], ["O", 0.8493, 0.8207, 0.9631], ["O", 0.7511, 0.281, 0.7218], ["Sc", 0.4174, 0.9868, 0.6605], ["O", 0.7398, 0.3855, 0.8183], ["O", 0.6296, 0.5086, 0.8846], ["O", 0.6888, 0.0023, 0.5618], ["O", 0.9939, 0.8787, 0.7123]]}, "definitions": "The barrier for holes is the channel's valence edge less the insulator's, and that for electrons is the insulator's conduction edge less the channel's. By our own rule, the glass's valence edge passes over one filled level for every 20 anions, which in oxides usually puts it 0.2 to 0.7 eV under the highest, and with nitrogen can put it further. Its conduction edge passes over up to as many empty levels that are spread over fewer than ten atoms.", "run_times": ["r²SCAN and HSE06 on the channel's crystal in our DFT code (8 atoms): 28 s on 16 vCPUs (AMD EPYC).", "melt, quench and vibrations of the glass with PET-MAD, 6 runs (105 atoms): 959 to 2,937 s each on 4 vCPUs (AMD EPYC, Intel Xeon).", "r²SCAN relaxation of the glass in our DFT code, 6 runs (105 atoms): 75 to 466 s each on 16 vCPUs (AMD EPYC, Intel Xeon).", "levels of the glass in our DFT code, once with HSE06 and twice with dielectric-dependent PBE0, 6 runs (105 atoms): 253 to 497 s each on 16 vCPUs (AMD EPYC).", "melt and quench of the insulator on the channel with PET-MAD, 10 runs (245 atoms): 768 to 1,720 s each on 16 vCPUs (AMD EPYC, Intel Xeon).", "r²SCAN relaxation of the stack in our DFT code, 10 runs (245 atoms): 176 to 704 s each on 16 vCPUs (AMD EPYC, Intel Xeon)."]}